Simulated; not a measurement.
{"formula": "Ba3BeZr6Cl18", "space_group": "R-3c", "property": "electric field gradients and quadrupole couplings", "method": {"name": "r²SCAN+rVV10", "program": "dft", "known_error": "In our tests on 74 crystals, 83 quadrupole couplings of various elements lay typically 10% from the measured ones, and within 25% four times in five, though small ones can be far off."}, "notes": ["The gradients are for atoms at rest. Vzz is the tensor's principal value of largest size. A coupling is the size of eQVzz/h, for the isotope's tabulated quadrupole moment Q (Stone, IAEA, INDC(NDS)-0833, 2021). A site's number counts its element's sites in the structure's order.", "The remaining notes are on the crystal's structure and ground state.", "The gap of a halide in r²SCAN+rVV10 is typically 25 to 35% too narrow, by our tests."], "values": {"sites": {"Ba1": {"Vzz_1e21_V_per_m2": 3.68, "asymmetry": 0.0, "isotope": "137Ba", "quadrupole_coupling_size_MHz": 21.0, "highest_NQR_line_MHz": 10.5}, "Ba2": {"Vzz_1e21_V_per_m2": 5.61, "asymmetry": 0.0, "isotope": "137Ba", "quadrupole_coupling_size_MHz": 32.0, "highest_NQR_line_MHz": 16.0}, "Be": {"Vzz_1e21_V_per_m2": -0.015, "asymmetry": 0.0, "isotope": "9Be", "quadrupole_coupling_size_MHz": 0.019, "highest_NQR_line_MHz": 0.009}, "Zr": {"Vzz_1e21_V_per_m2": -11.1, "asymmetry": 0.18, "isotope": "91Zr", "quadrupole_coupling_size_MHz": 47.2, "highest_NQR_line_MHz": 14.1}, "Cl1": {"Vzz_1e21_V_per_m2": -3.19, "asymmetry": 0.17, "Vzz_axis": "at 75° to its shortest bond (to Zr)", "isotope": "35Cl", "quadrupole_coupling_size_MHz": 6.3, "highest_NQR_line_MHz": 3.16}, "Cl2": {"Vzz_1e21_V_per_m2": -6.06, "asymmetry": 0.46, "Vzz_axis": "at 89° to its shortest bond (to Zr)", "isotope": "35Cl", "quadrupole_coupling_size_MHz": 12.0, "highest_NQR_line_MHz": 6.19}, "Cl3": {"Vzz_1e21_V_per_m2": -4.4, "asymmetry": 0.49, "Vzz_axis": "at 85° to its shortest bond (to Zr)", "isotope": "35Cl", "quadrupole_coupling_size_MHz": 8.68, "highest_NQR_line_MHz": 4.51}}}, "structure": {"cell": {"a": 9.693, "c": 52.185}, "sites": [["Ba", "6a", 0, 0, 0.25], ["Ba", "12c", 0, 0, 0.1113], ["Be", "6b", 0, 0, 0], ["Zr", "36f", 0.0164, 0.2053, 0.4746], ["Cl", "36f", 0.0173, 0.2174, 0.5578], ["Cl", "36f", 0.0256, 0.4456, 0.4473], ["Cl", "36f", 0.0979, 0.528, 0.8323]], "relaxed_in": "r²SCAN+rVV10", "starting_structure": "a calculated one from the Materials Project"}, "ground_state": {"method": "r²SCAN+rVV10", "program": "dft", "energy_above_hull_meV_per_atom": 5, "magnetic_order": "none"}, "notes_on_the_results": {"notes": ["By Löwdin's projections, Cl1's p orbital along the axis of Vzz holds 1.85 electrons, and the two across it 1.78 each on average; Cl2's p orbital along the axis of Vzz holds 1.91 electrons, and the two across it 1.80 each on average; Cl3's p orbital along the axis of Vzz holds 1.86 electrons, and the two across it 1.77 each on average. These counts move charge from anions to cations, so they compare only between sites with like neighbours, and to about 0.03 electron. In our tests an imbalance of under 0.2 electron followed the gradient poorly."]}, "run_times": {"this_property": ["r²SCAN+rVV10 single point with electric field gradients (56 atoms, 32 k-points): 32 s on 16 vCPUs (AMD EPYC).", "r²SCAN+rVV10 single point (56 atoms, 32 k-points): 56 s on 16 vCPUs (AMD EPYC).", "Together these used 23 vCPU-minutes."]}}